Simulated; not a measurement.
{"conductor": "ZrN (rock salt)", "space_group": "Fm-3m (225)", "shape": "a free-standing wire along [110]", "atoms_in_the_bare_cut's_repeat": "Zr2N2", "nominal_diameter_nm_at_r²SCAN's_lattice": 0.43, "series": ["The wires of ZrN (rock salt) along [110]"], "about": "The ballistic conductance counts the channels that are open along the current, with the atoms at rest. It's the most that this perfect periodic structure could pass, with ideal contacts, and isn't a resistivity: a real line conducts far less once it's longer than a mean free path, and roughness can scatter its surface's states most.", "method": "Plane-wave PAW DFT in VASP, in r²SCAN, PBEsol and RPBE, at 450 eV, with the datasets N and Zr_sv, about 11 Å of vacuum and no dipole correction. The structure is r²SCAN's, and in PBEsol and RPBE it's scaled evenly to that method's own bulk volume, without being relaxed again. The self-consistent run, which gives the work function, has a Gaussian smearing of 0.06 eV, and k-points that span 60 Å or more. In its fixed potential we took the bands and their slopes at 90 k-points in r²SCAN, on a mesh that is 6 times as fine near the Fermi level. Our own script then continued each level linearly across its cell of that mesh, found the chemical potential at 300 K, and averaged the number of open channels over the electrons' energies. The bulk's values are calculated likewise, along the same direction. The nominal diameter and cross-section are those of a cylinder that holds the conductor's atoms at the bulk's mean volume for an atom. The excess energy is at 0 K, over as much of the bulk crystal as its atoms make. 1 fΩ m² is 10⁻¹⁵ Ω m², and one quantum is 77.5 µS.", "structure_found_by": "Of the round cuts of about this diameter through the crystal, we took the one that breaks the fewest bonds for its girth and keeps near the formula, by a count of bonds and not by DFT. It keeps r²SCAN's bulk lattice along its axis, in the shortest repeat. PBEsol relaxed all its atoms, both as cut and from a shaken start with no symmetry. The shaken one ended no lower, to within 4 meV, so r²SCAN then relaxed the other. Longer repeats and other packings weren't searched, so it needn't be the lowest form, and a real wire might reconstruct or break up. r²SCAN's relaxation has 0.1 eV of smearing, and k-points that span 80 Å or more. With those it also tried a start with parallel moments and one with mixed signs. The cell is 0.598 eV lower with moments, so it was relaxed again with them, and the other methods start from those. Each method's final run also started from larger moments, whose state is taken, with no further relaxation, if it's over 3 meV lower. r²SCAN was also searched again with its final run's settings, from parallel and mixed moments, and the lowest settled state is taken if it's over 3 meV lower, in that method alone and with no further relaxation. Another magnetic order may be lower still.", "tests": "Our sums gave free electrons' exact conductance within 1% in one, two and three dimensions, but they can miscount at a node or a small gap, usually upwards, unless the mesh there is very fine. Several metals' bulk conductances are within about 1% of those that a second code, our DFT code, gave by another method, and CoSi's and CuAl2's within 3%. A finer mesh moved most tested bulks' by at most about 1%. In six wires, of Cu, Ru, Mo, NiAl, CoSi and NbAs, a cutoff of 600 eV, 5 Å more vacuum or denser k-points in the self-consistent run moved r²SCAN's conductance by at most 1.3%, its excess energy by 0.2% and its work function by 0.09 eV (2%). Two other settings matter more. ", "lab_check": "The conductance hasn't been checked against measurements. The work functions missed our check, on 24 clean faces of ten elements, in films of 1.5 nm or more, against Derry, Kern and Worth's recommended values (as arXiv:1902.07811 quotes them). On average r²SCAN's were 0.28 eV (5.9%) off, PBEsol's 0.20 eV (4.2%) and RPBE's 0.41 eV (8.7%), mostly too low, where our mark was 5%. Their changes between faces were 38 to 43% off, against a mark of 35%, though about 89% had the right sign.", "doubts": ["Some of these results are doubtful; see the notes after them."], "results": {"r²SCAN": {"ballistic_conductance_along": {"[110]": {"in_quanta_of_2e2_over_h": 0.0, "per_area_of_the_cross_section_per_fOhm_m2": 0.0, "the_bulk's_per_fOhm_m2": 1.13, "over_the_bulk's": 0.0, "quanta_with_the_chemical_potential_shifted_by_eV": {"-0.2": 0.0195, "-0.1": 0.0004, "+0.1": 0.0001, "+0.2": 0.0064}, "conductivity_over_the_bulk's_if_all_states_had_one_lifetime": 0.0}}, "gap_eV": 0.63, "density_of_states_at_the_chemical_potential_per_eV_and_atom_of_the_conductor": 0.0, "the_bulk's_density_of_states": 0.323, "work_function_eV": 3.5, "excess_energy_eV_per_atom": 1.665, "excess_energy_per_nominal_surface_J_m2": 2.41, "moments_in_the_atoms'_spheres_muB": {"least": -0.02, "most": 0.31, "sum": 0.58}}, "PBEsol": {"lengths_scaled_by": 0.9931, "ballistic_conductance_along": {"[110]": {"in_quanta_of_2e2_over_h": 0.0479, "per_area_of_the_cross_section_per_fOhm_m2": 0.0253, "the_bulk's_per_fOhm_m2": 1.14, "over_the_bulk's": 0.0221, "quanta_with_the_chemical_potential_shifted_by_eV": {"-0.2": 1.01, "-0.1": 0.619, "+0.1": 0.449, "+0.2": 0.987}, "conductivity_over_the_bulk's_if_all_states_had_one_lifetime": 0.0044}}, "gap_eV": 0.2, "density_of_states_at_the_chemical_potential_per_eV_and_atom_of_the_conductor": 0.0462, "the_bulk's_density_of_states": 0.324, "work_function_eV": 3.49, "excess_energy_eV_per_atom": 1.816, "excess_energy_per_nominal_surface_J_m2": 2.67, "moments_in_the_atoms'_spheres_muB": {"least": -0.02, "most": 0.33, "sum": 0.62}}, "RPBE": {"lengths_scaled_by": 1.0071, "ballistic_conductance_along": {"[110]": {"in_quanta_of_2e2_over_h": 0.0032, "per_area_of_the_cross_section_per_fOhm_m2": 0.0017, "the_bulk's_per_fOhm_m2": 1.11, "over_the_bulk's": 0.0015, "quanta_with_the_chemical_potential_shifted_by_eV": {"-0.2": 0.836, "-0.1": 0.0963, "+0.1": 0.0474, "+0.2": 0.959}, "conductivity_over_the_bulk's_if_all_states_had_one_lifetime": 0.0003}}, "gap_eV": 0.34, "density_of_states_at_the_chemical_potential_per_eV_and_atom_of_the_conductor": 0.0032, "the_bulk's_density_of_states": 0.344, "work_function_eV": 3.38, "excess_energy_eV_per_atom": 1.418, "excess_energy_per_nominal_surface_J_m2": 2.02, "moments_in_the_atoms'_spheres_muB": {"least": -0.02, "most": 0.32, "sum": 0.6}}, "PBEsol+SOC": {"no_result": "It's magnetic in PBEsol, and we added spin–orbit coupling only where there are no moments."}}, "agreement_on_the_conductance_per_area": {"[110]": {"range_across_methods_as_percent_of_their_mean": 281, "it_is": "below the bulk's in every method"}}, "inside_the_wire": {"about": "In r²SCAN.", "a_bond_joins_atoms_of_the_ideal_cut_within_A": 2.75, "percent_of_the_bulk's_bonds_lost": 50, "mean_change_in_a_bond's_length_percent": -11.0, "widest_distance_across_between_nuclei_A": 2.5, "percent_of_atoms_that_lost_a_bond": 100}, "structure_in_r²SCAN": {"repeat_A": [[3.2402, 0.0, 0.0]], "currents'_directions": {"[110]": [1.0, 0.0, 0.0]}, "atoms_A": [["Zr", 0.0, 2.951, 4.804], ["N", 1.62, 2.357, 5.908], ["Zr", 1.62, 3.949, 7.147], ["N", 0.0, 4.543, 6.043]], "their_moments_muB": [0.31, -0.02, 0.31, -0.02]}, "notes_on_the_results": {"doubts": ["It has moments in r²SCAN, unlike the bulk in these runs. r²SCAN tends to overestimate a metal's moments, so they may be too large or spurious.", "In r²SCAN, PBEsol and RPBE it has a gap, so only thermal carriers conduct, and their number is very unsure, as these functionals usually underestimate gaps. The work function is then counted from within that gap."]}, "run_times": ["r²SCAN relaxation of a bulk crystal, in VASP, 2 runs (2 atoms): 19 to 39 s each on 16 vCPUs (AMD EPYC, Intel Xeon).", "r²SCAN bands of a bulk crystal, in VASP (2 atoms): 324 s on 16 vCPUs (Intel Xeon).", "PBEsol relaxation of a bulk crystal, in VASP, 2 runs (2 atoms): 15 to 22 s each on 16 vCPUs (AMD EPYC).", "PBEsol bands of a bulk crystal, in VASP (2 atoms): 155 s on 16 vCPUs (AMD EPYC).", "RPBE relaxation of a bulk crystal, in VASP, 2 runs (2 atoms): 8 to 14 s each on 16 vCPUs (AMD EPYC, Intel Xeon).", "RPBE bands of a bulk crystal, in VASP (2 atoms): 183 s on 16 vCPUs (Intel Xeon).", "PBEsol bands with spin–orbit coupling of a bulk crystal, in VASP (2 atoms): 1,030 s on 16 vCPUs (AMD EPYC).", "PBEsol relaxation of a wire, in VASP, 2 runs (4 atoms): 42 to 45 s each on 16 vCPUs (AMD EPYC, Intel Xeon).", "r²SCAN relaxation of a wire, in VASP, 2 runs (4 atoms): 110 to 216 s each on 16 vCPUs (AMD EPYC).", "r²SCAN single point of a wire, in VASP, 5 runs (4 atoms): 49 to 146 s each on 16 vCPUs (AMD EPYC, Intel Xeon).", "r²SCAN bands of a wire, in VASP (4 atoms): 398 s on 16 vCPUs (AMD EPYC).", "r²SCAN single point of a bulk crystal, in VASP (2 atoms): 168 s on 16 vCPUs (AMD EPYC).", "PBEsol bands of a wire, in VASP (4 atoms): 188 s on 16 vCPUs (Intel Xeon).", "PBEsol single point of a wire, in VASP (4 atoms): 42 s on 16 vCPUs (AMD EPYC).", "PBEsol single point of a bulk crystal, in VASP (2 atoms): 66 s on 16 vCPUs (AMD EPYC).", "RPBE bands of a wire, in VASP (4 atoms): 217 s on 16 vCPUs (AMD EPYC).", "RPBE single point of a wire, in VASP (4 atoms): 25 s on 16 vCPUs (AMD EPYC).", "RPBE single point of a bulk crystal, in VASP (2 atoms): 112 s on 16 vCPUs (AMD EPYC)."]}